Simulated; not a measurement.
{"formula": "Cu2Au3Al2", "space_group": "Immm", "property": "plasma frequency and Fermi velocity", "method": {"name": "r²SCAN", "program": "The DFT code and BoltzTraP2 26.3.1", "known_error": "In our tests on 28 metals, its plasma frequencies missed the measured ones by 13% in the median and were mostly too high, most of all in the magnets Fe and FeSn, at 1.7 and 2.6 times the measured."}, "notes": ["BoltzTraP2 interpolated the bands from 346 irreducible k-points. The sums over the Fermi surface are at 300 K, without spin–orbit coupling. The plasma frequency is Drude's, unscreened. All electrons are taken to have one mean free path λ, which isn't calculated. Correlations that make electrons heavier are left out."], "values": {"plasma_frequency_eV": 6.57, "rms_fermi_velocity_1e5_m_per_s": 11.1, "resistivity_times_mean_free_path_1e-16_ohm_m2": 13.7, "lowest_plasma_frequency_eV": 6.19, "highest_plasma_frequency_eV": 7.16, "resistivity_times_mean_free_path_along_best_axis_1e-16_ohm_m2": 12.1, "resistivity_times_mean_free_path_along_worst_axis_1e-16_ohm_m2": 15.5}, "structure": {"cell": {"a": 2.843, "b": 4.199, "c": 17.554}, "sites": [["Cu", "4i", 0, 0, 0.4328], ["Au", "2a", 0, 0, 0], ["Au", "4j", 0.5, 0, 0.3011], ["Al", "4j", 0.5, 0, 0.1412]], "relaxed_in": "r²SCAN", "starting_structure": "a calculated one from the Alexandria database"}, "ground_state": {"method": "r²SCAN", "program": "dft", "energy_above_hull_meV_per_atom": 91, "magnetic_order": "none"}, "notes_on_the_results": {"notes": ["The plasma frequency is 7.16 eV along b, 6.31 along c and 6.19 along a, with a root mean square of 6.57. On their own k-mesh, these sums have 0.20 states per eV and atom at the Fermi level.", "The resistivity times λ is 12.1 × 10⁻¹⁶ Ω m² along b, 13.8 along a and 15.5 along c, with a harmonic mean of 13.7."]}, "run_times": {"this_property": ["r²SCAN single point with band energies (7 atoms, 512 k-points, bands at 130 k-points): 25 s on 4 vCPUs (Intel Xeon).", "r²SCAN single point with band energies, 2 runs (7 atoms, 512 k-points): 15 s (bands at 320 k-points) and 16 s (bands at 346 k-points) on 16 vCPUs (Intel Xeon).", "BoltzTraP2, band interpolation and Boltzmann transport, 2 runs (7 atoms, 4 bands): 7 s (130 irreducible k-points) and 7 s (346 irreducible k-points) on 4 vCPUs (AMD EPYC).", "Together these used 11 vCPU-minutes."]}}